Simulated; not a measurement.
{"formula": "Sc2PtSn2", "space_group": "C2/m", "property": "band gap", "method": {"name": "HSE06, without phonons or spin–orbit coupling", "program": "dft", "known_error": "In our tests HSE06 closed several narrow gaps, of up to 0.3 eV, and an optical one of 0.75 eV. A zero can also be false where the real crystal has a lower symmetry."}, "values": {"band_gap_eV": 0.0, "band_gap_with_spin_orbit_eV": null}, "structure": {"cell": {"a": 10.471, "b": 4.291, "c": 10.64, "beta": 115.18}, "sites": [["Sc", "4i", -0.011, 0, 0.3187], ["Sc", "4i", 0.1768, 0, 0.1268], ["Pt", "4i", 0.2898, 0, 0.685], ["Sn", "4i", 0.3489, 0, 0.4525], ["Sn", "4i", 0.4492, 0, 0.1078]], "relaxed_in": "r²SCAN", "starting_structure": "a guess, made by putting other elements into a structure that a learned potential had relaxed, and scaling its cell"}, "ground_state": {"method": "r²SCAN", "program": "dft", "energy_above_hull_meV_per_atom": 88, "band_gap_eV": 0.0, "band_gap_with_spin_orbit_eV": 0.0, "magnetic_order": "none"}, "notes_on_the_results": {"notes": ["HSE06 with spin–orbit coupling wasn't run, since so plain a metal would have no gap with it either."]}, "run_times": {"this_property": ["HSE06 single point with band energies (10 atoms, 100 k-points, bands at 10 k-points): 45 s on 16 vCPUs (AMD EPYC)."]}}